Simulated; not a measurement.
{"formula": "ZrHg", "space_group": "P4/mmm", "property": "magnetic ground state among collinear orders", "method": {"name": "r²SCAN", "program": "dft", "known_error": "On metals with no moment on V to Ni or in an f shell in our tests, it told rightly whether a magnet has a net moment or is an antiferromagnet in 4 of 7, gave moments to 7 of 18 that have no magnetic order, and made weak magnets' moments several times too large. Its competing phases and elements may have used one too. Put on one zero, their energies agreed within 0.13 meV per atom in nine of ten, but about one magnetic run in fifty ended in another state."}, "notes": ["The moments are spins alone, and a site's is that within a sphere whose radius is about 0.4 of its atom's shortest bond.", "The values with spin–orbit coupling rest on a further run, with no atom moved and the spins started along c. All the others leave it out.", "r²SCAN can give a metal moments that are too large, or that the real one lacks, and can choose the wrong order."], "caution": "Some of these results are doubtful; see the notes after them.", "structure": {"cell": {"a": 3.18, "c": 4.223}, "sites": [["Zr", "1a", 0, 0, 0], ["Hg", "1d", 0.5, 0.5, 0.5]], "relaxed_in": "r²SCAN", "starting_structure": "a measured one from the Crystallography Open Database"}, "values": {"magnetic_order": "antiferromagnetic", "kind_of_order_is_decided_in_this_method": false, "net_moment_μB_per_formula_unit": 0.0, "site_moments_μB": {"Zr": [0.5, -0.5]}, "with_spin_orbit": {"sizes_of_spin_moments_μB": {"Zr": 0.5}}, "without_it_on_the_same_k_points": {"sizes_of_spin_moments_μB": {"Zr": 0.51}}, "list_of_orders": [{"order": "parallel spins", "energy_meV_per_magnetic_atom": 0}, {"order": "the ground state's order (spins opposed in 1/4 of the Zr–Zr pairs at 3.18 Å and none at 4.22 Å)", "energy_meV_per_magnetic_atom": 3.3}, {"order": "spins opposed in none of the Zr–Zr pairs at 3.18 Å and all at 4.22 Å", "energy_meV_per_magnetic_atom": 4.9}, {"order": "no moments", "energy_meV_per_magnetic_atom": 18.9}]}, "ground_state": {"method": "r²SCAN", "program": "dft", "energy_above_hull_meV_per_atom": 0}, "notes_on_the_results": {"notes": ["By their coarse meshes of k-points, the list's energies can be several meV off.", "Learned potentials relaxed some other structures of this formula and put them higher, and DFT didn't calculate them, so one may still be lower.", "The magnetic order is undecided, since the lowest states are too close to rank with confidence. One of them has a net moment of 0.7 μB per formula unit, and the values are for another. Spins are opposed in 1/4 of the Zr–Zr pairs at 3.18 Å and in none at 4.22 Å. The spins form (100) layers 3.2 Å apart, two up and two down.", "This is the lowest state found from eight collinear starts. The list's distances and energies, per Zr, are from rougher runs with fewer k-points, on the structure relaxed from parallel spins. With the two compared states relaxed and with the full k-points, this state lies 2.2 meV per Zr below parallel spins.", "In its magnetic order, a distortion strains the crystal by up to 1.3% and shifts atoms by up to 0.02 Å, which is averaged out in the structure that is given."]}}